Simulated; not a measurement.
{"formula": "Nb2Mo4Al3C3", "space_group": "C2/c", "property": "relaxed structure and formation energy", "method": {"name": "r²SCAN", "program": "dft", "known_error": "On alloys and other crystals with few anions or none in our tests, it missed measured formation enthalpies by 0.05 eV per atom and volumes by 1.5% on average. Its competing phases and elements may have used any of our builds. Put on one zero, their energies agreed within 0.13 meV per atom in nine of ten, but about one magnetic run in fifty ended in another state."}, "notes": ["A learned potential took the relaxation's first steps, and DFT finished it. No distortion of lower symmetry was looked for, except any that an order of spins or orbitals brings, so the crystal may be unstable against one.", "The hull is built from a list of measured and predicted phases of these elements, in the same method. Most of those were relaxed by a learned potential and then loosely by DFT, which in a few left the potential's cell as it was.", "In our tests the cohesive energies of 22 transition metals missed by 0.4 eV per atom on average, and a compound carries its elements' errors in proportion.", "The states at the Fermi level are averaged over about 0.1 eV.", "A label such as Mo1 counts that element's sites, in the structure's order.", "The formation energy is relative to bcc Nb, bcc Mo, fcc Al and graphite.", "Our list of phases has no other structure of this formula, so none was compared."], "structure": {"cell": {"a": 9.163, "b": 5.292, "c": 13.831, "beta": 102.76}, "sites": [["Nb", "8f", 0.0512, 0.0836, 0.9026], ["Mo", "8f", 0.1114, 0.417, 0.0851], ["Mo", "8f", 0.2218, 0.4161, 0.4149], ["Al", "4e", 0, 0.5346, 0.25], ["Al", "8f", 0.1906, 0.107, 0.2494], ["C", "4c", 0.25, 0.25, 0], ["C", "8f", 0.0816, 0.2447, 0.4999]], "relaxed_in": "r²SCAN", "before_relaxation": {"source": "a calculated one from the Open Quantum Materials Database", "space_group": "C2/c", "cell": {"a": 9.223, "b": 5.328, "c": 13.856, "beta": 102.83}, "sites": [["Nb", "8f", 0.0515, 0.0836, 0.9038], ["Mo", "8f", 0.1117, 0.417, 0.0858], ["Mo", "8f", 0.2214, 0.4162, 0.4142], ["Al", "4e", 0, 0.5444, 0.25], ["Al", "8f", 0.1862, 0.1031, 0.2497], ["C", "4c", 0.25, 0.25, 0], ["C", "8f", 0.0822, 0.2467, 0.5]]}}, "values": {"formation_energy_eV_per_atom": -0.331, "energy_above_hull_meV_per_atom": 71, "cohesive_energy_eV_per_atom": 6.08, "band_gap_eV": 0.0, "states_at_fermi_level_per_eV_per_atom": 0.63, "unenhanced_sommerfeld_coefficient_mJ_per_K2_per_mol_of_atoms": 1.49, "density_g_per_cm3": 6.97, "volume_Å3_per_atom": 13.63, "magnetic_order": "none", "dimensions_of_bonding": 3, "is_polar": false, "nearest_neighbours_Å": {"Mo–C": 2.1, "Nb–C": 2.18, "Mo–Al": 2.76}, "neighbours": {"Nb": "3 C (2 at 2.18 and 1 at 2.20 Å), 3 Al (2 at 2.88 and 1 at 2.89 Å), 8 Mo (2 at 3.03 and 6 at 3.06 Å) and 1 Nb at 3.17 Å", "Mo1 and Mo2": "3 C at 2.10 to 2.13 Å, 3 Al at 2.76 to 2.78 Å, 5 Mo at 2.89 to 3.06 Å and 4 Nb at 3.03 to 3.06 Å", "Al1 and Al2": "4 Mo at 2.76 to 2.78 Å, 4 Al at 2.86 Å and 2 Nb at 2.88 to 2.89 Å", "C1 and C2": "4 Mo at 2.10 to 2.13 Å and 2 Nb at 2.18 to 2.20 Å [CMo₄Nb₂ octahedron, angles 86 to 93°]"}, "lowest_mixture_of_other_formulas": [{"formula": "Nb6C5", "space_group": "C2/m", "share_of_atoms": 0.306, "formation_energy_eV_per_atom": -0.699, "structure_is_from": "the Materials Project"}, {"formula": "Mo3Al8", "space_group": "C2/m", "share_of_atoms": 0.277, "formation_energy_eV_per_atom": -0.372, "structure_is_from": "the Materials Project"}, {"formula": "MoC", "space_group": "P-6m2", "share_of_atoms": 0.222, "formation_energy_eV_per_atom": -0.159, "structure_is_from": "the Materials Project"}, {"formula": "Mo3Al", "space_group": "Pm-3n", "share_of_atoms": 0.196, "formation_energy_eV_per_atom": -0.257, "structure_is_from": "the Materials Project"}], "energy_above_that_mixture_meV_per_atom": 71}, "notes_on_the_results": {"notes": ["Through its 3 C, Nb shares edges with 1 Nb and 2 Mo, and corners with 1 Nb (Nb–C–Nb 180°) and 8 Mo. Through its 3 C, each Mo shares edges with 1 Nb and 2 Mo, and corners with 4 Nb and 5 Mo (Mo–C–Mo 92 to 180°). That count leaves out Al.", "No lower state came from starting with parallel or opposed spins."]}, "run_times": {"relaxation_and_ground_state": ["The learned potential PET-MAD, first guess at the structure, which DFT may not use (24 atoms): 10 s on 4 vCPUs (AMD EPYC).", "r²SCAN single point, 11 runs: from 7 s (24 atoms, 96 k-points, light settings) to 34 s (48 atoms, 48 k-points, spin-polarised, light settings) on 16 vCPUs, summing to 2.9 min.", "r²SCAN relaxation (24 atoms, 120 k-points, 6 steps): 19 s on 16 vCPUs (AMD EPYC).", "r²SCAN single point with band energies (24 atoms, 160 k-points, bands at 215 k-points): 35 s on 16 vCPUs (AMD EPYC).", "Together these used 62 vCPU-minutes."]}}